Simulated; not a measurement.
{"formula": "InP", "space_group": "F-43m", "property": "the optical frequencies, with the atoms that move in each", "method": {"name": "lattice dynamics at Γ, starting from the crystal as relaxed in MS2", "program": "VASP 6.6.1", "run_in": "MS2", "as_run": ["VASP calculated the vibrations at Γ from displacements in MS2, for the relaxed crystal."], "in_general": "The harmonic frequencies at the zone centre of the primitive cell are calculated in the ground state's own method and magnetic order, for a metal or an insulator. They leave out the longitudinal shift, anharmonicity and the rest of the zone, so they can't show that a crystal is stable. Against 15 or more crystals' measurements, r²SCAN's and HSE06's highest frequency was typically 2 or 3% off, more if soft. Our DFT code gives the force constants, or VASP the forces on displaced atoms, from which our own scripts take them. The scripts impose the crystal's symmetry and the acoustic sum rule, and find the modes."}, "notes": ["VASP calculated the vibrations at Γ from displacements in MS2, for the relaxed crystal."], "structure": {"cell": {"a": 5.905}, "sites": [["In", "4a", 0, 0, 0], ["P", "4c", 0.25, 0.25, 0.25]], "relaxed_in": "MS2", "starting_structure": "a measured one from the Crystallography Open Database"}, "values": {"lowest_optical_vibration_at_Γ_in_cm⁻¹": 299, "highest_vibration_at_Γ_without_the_longitudinal_shift_in_cm⁻¹": 299}, "notes_on_the_results": {"notes": ["Optical vibrations at Γ in cm⁻¹: 299 (×3). Its kinetic energy is 79% P and 21% In. In a polar crystal these are the transverse frequencies.", "Each element's frequency in cm⁻¹, if one of its atoms moved in every primitive cell, all in step, with the other atoms held, as a root mean square over sites and directions: In 138 and P 265. The root mean square of all the frequencies at Γ, with the three acoustic ones as zero, is 211 cm⁻¹."]}, "run_times": {"this_calculation": ["VASP, MS2 forces in one displaced cell for Γ phonons, 2 runs (2 atoms, 432 k-points): 24 to 27 s each on 16 vCPUs."]}}